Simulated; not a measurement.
{"material": "amorphous SiO₂/largely crystalline HfO₂ with an oxide layer of 50% Ba and 50% Nb", "family": "dipole layers between amorphous silica and largely crystalline hafnia", "design": {"dopant": "Ba", "codopant": "Nb", "share": 50}, "added_cations_1e14_per_cm2": {"Ba": 3.63, "Nb": 3.63}, "method": "Learned potentials made this structure. NEP89 quenched the two films, and PET-MAD relaxed them, and then, with every mass set to 25 u, melted the middle of the stack at 5000 K, held it at 3200 K for 4.5 ps, cooled it to 1400 K in 9 ps and then to 100 K, and relaxed it. r²SCAN at 500 eV (PAW, Γ point, dipole correction) then relaxed it for up to 12 steps, towards 0.12 eV/Å. Atoms tagged 0 stayed where the potentials put them, and those tagged 2 moved as one body. The undoped stacks' and crystalline oxides' values were calculated beforehand in the DFT code, with the same PAW files. A threshold shift is the vacuum step of a blank, which is the same stack with a layer of HfO₂, less this stack's.", "check_against_measurements": "This method missed its check: for six elements, differences between mean shifts were 0.32 V off, where 0.25 was allowed and predicting no change gives 0.44. That supports a large change's direction, and not its size. The other quantities are unchecked. No measured shift was compared for Ba. No measured shift was compared for Nb.", "limits": "There is no silicon channel, gate metal or fixed charge, and the layer was put at the interface by hand. The potentials have no explicit long-range electrostatics. PET-MAD's energies favour large dipoles more than r²SCAN's do, so it probably exaggerates differences between layers. The slab's free faces can set its gap. The melt's height is fixed by an assumed volume for each oxide, which the added thickness mostly repeats.", "note": "This is one small glass. Its step scatters from glass to glass by 0.6 to 1.2 V, depending on the layer, so only the mean of many is a prediction. A state's shares are as the DFT code divides it among the atoms, and another division would give other shares.", "zero_of_the_shifts": "The blank only adds HfO₂ to HfO₂, which should shift nothing, yet its vacuum step lies 0.26 ± 0.05 V from that of the stack with no layer, for an unknown cause. So the zero of these shifts is unsure by about that much, and those from the blank were mostly more negative than the measured ones.", "threshold_shift_of_all_cells_V": {"mean": -0.804, "standard_error": 0.074, "cells": 128, "mean_from_the_stack_with_no_layer": -0.539}, "r2SCAN": {"vacuum_step_hafnia_less_silica_eV": -1.022, "slab_gap_eV": 2.849, "highest_filled_state_shares": {"O": 0.94, "Si": 0.0, "Hf": 0.05, "Ba": 0.0, "Nb": 0.0}, "lowest_empty_state_shares": {"O": 0.31, "Si": 0.01, "Hf": 0.04, "Ba": 0.0, "Nb": 0.64}, "threshold_shift_V": -0.571, "largest_force_left_eV_per_angstrom": 0.073, "dopants": {"Ba": {"effective_coordination_number": 4.95, "oxygen_bond_angstrom": 2.722, "share_of_its_oxygens_on_Si": 0.47, "share_of_its_oxygens_on_Hf": 0.47}, "Nb": {"effective_coordination_number": 4.67, "oxygen_bond_angstrom": 1.927, "share_of_its_oxygens_on_Si": 0.1, "share_of_its_oxygens_on_Hf": 0.85}}, "Si_O_Si_bridges": 45, "oxygens_on_one_Si": 6, "O_O_bonds": 0}, "structure_from_the_learned_potentials": {"cell_angstrom": [10.5, 10.5, 30.0], "elements": "O O O Si O Si O Si O O O Si Si O Si O Si O O Si O O O Si Si O O O Si Si O Si O Si O Si O Si O Si O O Si O Si O O O O Si O O O O O O O O O O Si O Si O Si O O O O O Si O O O O O Hf O Hf Hf Hf Hf O O O O Hf O O Hf O O Hf O O Hf O O Hf O O O Hf O O O O Hf O Hf Hf O O O Hf O Hf O Hf O Hf O O Hf O O O O O O O O O O Hf Hf O Hf O Hf O O Hf O O O Ba O Ba Ba O O O O O Nb O O O Ba Nb Nb Nb O O O", "tags": "0001011001011100000101101101110001101010100110110100101011000011010100011111211122112121222222122211211121212212221112121112222121121121221221121111111111111111111111", "positions_angstrom": [[5.747, 2.725, 7.756], [1.735, 3.892, 5.787], [0.318, 4.396, 7.934], [6.295, 3.046, 9.243], [6.294, 5.914, 7.616], [4.699, 3.469, 11.765], [1.37, 3.818, 10.271], [0.259, 4.372, 6.306], [9.318, 0.576, 5.526], [8.0, 5.659, 12.504], [5.131, 6.697, 5.52], [0.009, 8.979, 13.208], [0.752, 4.999, 9.383], [1.582, 4.597, 12.893], [8.843, 1.992, 6.186], [10.344, 5.91, 5.903], [7.461, 5.685, 8.718], [9.013, 8.357, 6.166], [1.593, 8.544, 7.89], [5.646, 9.154, 11.727], [6.5, 4.325, 5.565], [5.506, 9.042, 10.098], [0.411, 8.249, 10.066], [5.953, 2.95, 6.167], [1.726, 7.804, 9.278], [4.437, 9.362, 12.723], [3.918, 0.04, 8.753], [10.137, 5.751, 10.373], [10.046, 7.266, 10.986], [4.245, 8.967, 9.113], [9.634, 3.344, 5.696], [9.035, 6.769, 6.368], [1.346, 0.962, 8.558], [1.72, 3.415, 11.831], [5.813, 2.346, 12.344], [6.416, 5.857, 5.987], [8.584, 7.866, 11.148], [2.049, 9.017, 6.407], [6.874, 1.73, 10.015], [10.226, 0.905, 8.589], [6.928, 6.342, 10.072], [4.352, 7.884, 7.859], [3.193, 3.701, 6.515], [1.832, 6.199, 9.145], [7.408, 6.773, 11.567], [0.735, 9.336, 5.55], [3.042, 8.342, 10.053], [4.642, 4.755, 12.693], [9.304, 1.963, 7.755], [6.958, 1.448, 11.61], [8.743, 6.346, 7.94], [9.842, 10.011, 7.862], [9.406, 8.947, 14.418], [4.4, 3.028, 5.602], [6.254, 7.711, 12.225], [3.531, 5.275, 6.996], [5.131, 3.668, 10.19], [3.21, 2.742, 11.804], [7.236, 1.981, 5.851], [2.794, 10.474, 6.515], [9.833, 9.723, 6.262], [7.792, 6.409, 5.412], [9.929, 1.22, 11.7], [8.463, 1.766, 12.214], [3.943, 6.858, 6.623], [9.804, 1.058, 10.117], [7.516, 4.09, 9.035], [0.233, 7.507, 12.48], [2.828, 7.73, 5.809], [3.059, 2.506, 7.638], [2.815, 0.906, 7.867], [6.745, 10.374, 11.98], [9.424, 8.323, 20.813], [8.137, 7.528, 18.497], [3.924, 2.023, 18.705], [0.102, 0.061, 19.178], [0.53, 5.51, 24.157], [6.212, 7.308, 16.034], [0.226, 1.185, 17.462], [0.645, 1.435, 20.552], [2.281, 8.174, 23.053], [7.529, 5.511, 24.157], [5.617, 6.663, 18.574], [1.928, 2.167, 17.024], [7.531, 6.763, 22.574], [7.971, 10.236, 19.426], [9.279, 8.174, 23.056], [3.82, 4.738, 19.5], [7.528, 4.039, 22.77], [5.776, 2.923, 23.059], [0.529, 9.289, 22.77], [9.278, 4.363, 24.585], [7.531, 0.258, 24.163], [7.527, 1.512, 22.582], [0.404, 7.789, 18.664], [0.53, 0.258, 24.164], [5.784, 9.611, 24.585], [2.279, 4.361, 24.587], [3.396, 0.722, 16.995], [5.848, 5.35, 20.874], [7.532, 9.292, 22.766], [9.273, 5.761, 20.803], [7.457, 6.499, 20.437], [4.138, 1.318, 15.406], [5.774, 1.555, 24.536], [2.488, 0.179, 20.432], [2.278, 6.803, 24.525], [2.282, 3.625, 18.664], [5.779, 6.806, 24.527], [4.028, 5.51, 24.155], [5.727, 4.066, 19.31], [4.026, 4.037, 22.767], [9.277, 9.61, 24.588], [9.281, 1.553, 24.536], [0.466, 6.689, 20.447], [5.496, 0.204, 20.445], [1.814, 6.53, 17.508], [2.277, 1.551, 24.538], [7.186, 6.1, 17.285], [5.777, 4.365, 24.581], [4.623, 7.812, 17.162], [7.548, 4.977, 19.02], [0.479, 2.604, 18.941], [2.277, 2.92, 23.062], [0.529, 6.762, 22.572], [4.03, 6.763, 22.572], [2.282, 9.608, 24.583], [6.754, 2.282, 15.474], [9.282, 6.804, 24.529], [1.236, 5.335, 19.173], [2.324, 7.49, 21.008], [0.529, 1.51, 22.58], [9.209, 2.09, 20.906], [4.756, 9.757, 17.152], [9.277, 2.923, 23.061], [4.213, 6.718, 20.387], [4.026, 1.512, 22.58], [5.782, 8.174, 23.053], [5.728, 2.683, 20.876], [4.032, 0.258, 24.163], [4.034, 9.29, 22.769], [3.137, 7.213, 15.994], [7.352, 1.352, 20.402], [0.529, 4.037, 22.77], [7.047, 2.353, 18.616], [0.543, 2.282, 12.202], [4.196, 3.82, 15.134], [0.349, 7.072, 16.101], [9.653, 4.632, 13.895], [3.234, 7.082, 13.129], [2.286, 2.72, 20.866], [9.271, 2.149, 16.575], [1.33, 9.106, 14.155], [3.23, 7.421, 18.618], [8.314, 4.753, 16.228], [9.285, 8.986, 19.03], [1.591, 10.141, 16.663], [2.445, 4.722, 16.99], [9.547, 9.756, 16.996], [6.156, 10.289, 14.797], [3.989, 1.202, 20.53], [0.292, 8.879, 15.851], [7.589, 3.053, 16.832], [5.921, 4.317, 17.17], [5.793, 7.889, 20.943], [10.264, 10.241, 12.266]]}, "structure_after_r2SCAN": {"cell_angstrom": [10.5, 10.5, 30.0], "elements": "O O O Si O Si O Si O O O Si Si O Si O Si O O Si O O O Si Si O O O Si Si O Si O Si O Si O Si O Si O O Si O Si O O O O Si O O O O O O O O O O Si O Si O Si O O O O O Si O O O O O Hf O Hf Hf Hf Hf O O O O Hf O O Hf O O Hf O O Hf O O Hf O O O Hf O O O O Hf O Hf Hf O O O Hf O Hf O Hf O Hf O O Hf O O O O O O O O O O Hf Hf O Hf O Hf O O Hf O O O Ba O Ba Ba O O O O O Nb O O O Ba Nb Nb Nb O O O", "tags": "0001011001011100000101101101110001101010100110110100101011000011010100011111211122112121222222122211211121212212221112121112222121121121221221121111111111111111111111", "positions_angstrom": [[5.747, 2.725, 7.756], [1.735, 3.892, 5.787], [0.318, 4.396, 7.934], [6.303, 3.034, 9.248], [6.294, 5.914, 7.616], [4.682, 3.416, 11.742], [1.366, 3.78, 10.257], [0.259, 4.372, 6.306], [9.318, 0.576, 5.526], [7.968, 5.596, 12.497], [5.131, 6.697, 5.52], [0.028, 8.84, 13.205], [0.749, 4.975, 9.386], [1.553, 4.508, 12.876], [8.843, 1.992, 6.186], [10.344, 5.91, 5.903], [7.461, 5.685, 8.718], [9.013, 8.357, 6.166], [1.593, 8.544, 7.89], [5.588, 9.089, 11.731], [6.5, 4.325, 5.565], [5.476, 8.992, 10.103], [0.344, 8.213, 10.001], [5.953, 2.95, 6.167], [1.699, 7.794, 9.274], [4.37, 9.222, 12.722], [3.918, 0.04, 8.753], [10.099, 5.699, 10.337], [10.031, 7.214, 10.95], [4.217, 8.959, 9.115], [9.634, 3.344, 5.696], [9.035, 6.769, 6.368], [1.346, 0.962, 8.558], [1.701, 3.337, 11.807], [5.801, 2.322, 12.335], [6.416, 5.857, 5.987], [8.585, 7.824, 11.18], [2.049, 9.017, 6.407], [6.868, 1.714, 10.027], [10.226, 0.905, 8.589], [6.928, 6.339, 10.072], [4.352, 7.884, 7.859], [3.193, 3.701, 6.515], [1.823, 6.185, 9.159], [7.403, 6.736, 11.58], [0.735, 9.336, 5.55], [3.001, 8.352, 10.044], [4.607, 4.669, 12.707], [9.304, 1.963, 7.755], [6.932, 1.39, 11.625], [8.743, 6.346, 7.94], [9.842, 10.011, 7.862], [9.402, 8.64, 14.372], [4.4, 3.028, 5.602], [6.268, 7.683, 12.251], [3.531, 5.275, 6.996], [5.12, 3.649, 10.178], [3.198, 2.672, 11.771], [7.236, 1.981, 5.851], [2.794, 10.474, 6.515], [9.833, 9.723, 6.262], [7.792, 6.409, 5.412], [9.921, 1.12, 11.712], [8.452, 1.666, 12.211], [3.943, 6.858, 6.623], [9.807, 0.967, 10.126], [7.516, 4.09, 9.035], [0.288, 7.415, 12.398], [2.828, 7.73, 5.809], [3.059, 2.506, 7.638], [2.815, 0.906, 7.867], [6.658, 10.331, 11.991], [9.338, 7.678, 20.788], [8.052, 6.921, 18.451], [3.875, 1.461, 18.686], [0.007, -0.553, 19.182], [0.456, 4.824, 24.146], [6.079, 6.752, 16.012], [0.166, 0.606, 17.484], [0.578, 0.808, 20.546], [2.207, 7.489, 23.041], [7.454, 4.825, 24.146], [5.517, 6.076, 18.553], [1.838, 1.617, 16.998], [7.456, 6.078, 22.562], [7.886, 9.618, 19.386], [9.205, 7.488, 23.044], [3.744, 4.126, 19.479], [7.453, 3.354, 22.758], [5.702, 2.238, 23.048], [0.454, 8.604, 22.758], [9.203, 3.677, 24.573], [7.456, -0.427, 24.152], [7.453, 0.827, 22.57], [0.311, 7.171, 18.622], [0.455, -0.428, 24.152], [5.709, 8.926, 24.573], [2.205, 3.675, 24.576], [3.349, 0.212, 16.987], [5.781, 4.701, 20.836], [7.458, 8.606, 22.755], [9.206, 5.111, 20.755], [7.39, 5.851, 20.418], [4.128, 0.827, 15.43], [5.7, 0.87, 24.524], [2.412, -0.444, 20.368], [2.203, 6.118, 24.514], [2.204, 3.055, 18.62], [5.705, 6.12, 24.516], [3.954, 4.825, 24.144], [5.644, 3.417, 19.282], [3.951, 3.352, 22.756], [9.203, 8.924, 24.576], [9.206, 0.868, 24.524], [0.385, 6.063, 20.419], [5.421, -0.412, 20.419], [1.726, 5.965, 17.452], [2.202, 0.865, 24.527], [7.051, 5.524, 17.26], [5.702, 3.679, 24.57], [4.522, 7.275, 17.183], [7.45, 4.364, 18.958], [0.435, 1.993, 18.956], [2.203, 2.235, 23.051], [0.454, 6.077, 22.561], [3.955, 6.078, 22.56], [2.207, 8.923, 24.571], [6.758, 1.722, 15.429], [9.207, 6.118, 24.518], [1.144, 4.733, 19.113], [2.243, 6.835, 20.991], [0.454, 0.825, 22.569], [9.134, 1.461, 20.895], [4.674, 9.216, 17.146], [9.203, 2.237, 23.05], [4.136, 6.072, 20.367], [3.952, 0.826, 22.569], [5.708, 7.489, 23.042], [5.663, 2.044, 20.865], [3.957, -0.428, 24.151], [3.959, 8.605, 22.757], [3.037, 6.742, 15.979], [7.284, 0.736, 20.37], [0.455, 3.352, 22.759], [6.986, 1.748, 18.591], [0.542, 2.194, 12.176], [4.179, 3.34, 15.056], [0.3, 6.55, 15.963], [9.628, 4.563, 13.908], [3.205, 6.856, 13.18], [2.234, 2.068, 20.873], [9.208, 1.582, 16.648], [1.32, 8.865, 14.191], [3.129, 6.802, 18.6], [8.223, 4.218, 16.181], [9.199, 8.362, 19.006], [1.546, 9.575, 16.716], [2.41, 4.17, 16.951], [9.477, 9.162, 16.988], [6.146, 9.734, 14.858], [3.911, 0.573, 20.515], [0.259, 8.386, 15.831], [7.536, 2.508, 16.806], [5.821, 3.719, 17.138], [5.721, 7.234, 20.925], [10.275, 10.166, 12.342]]}, "run_times": ["melt and quench of 2 cells with the learned potential PET-MAD, 64 runs (166 atoms): 2,887 to 5,037 s each on 4 vCPUs (AMD EPYC, Intel Xeon).", "r²SCAN relaxation, 128 runs (166 atoms): 111 to 1,310 s each on 16 vCPUs (AMD EPYC, Intel Xeon).", "HSE06 single point, 4 runs (166 atoms): 377 to 458 s each on 16 vCPUs (AMD EPYC)."]}